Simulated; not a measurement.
{"formula": "La2CuAgSi2", "space_group": "P-6m2", "property": "band gap", "method": {"name": "HSE06, without phonons or spin–orbit coupling", "program": "dft", "known_error": "In our tests HSE06 closed several narrow gaps, of up to 0.3 eV, and an optical one of 0.75 eV. A zero can also be false where the real crystal has a lower symmetry."}, "values": {"band_gap_eV": 0.0}, "structure": {"cell": {"a": 4.362, "c": 8.247}, "sites": [["La", "2g", 0, 0, 0.2445], ["Cu", "1c", "1/3", "2/3", 0], ["Ag", "1f", "2/3", "1/3", 0.5], ["Si", "1d", "1/3", "2/3", 0.5], ["Si", "1e", "2/3", "1/3", 0]], "relaxed_in": "r²SCAN", "starting_structure": "a calculated one from the Open Quantum Materials Database"}, "ground_state": {"method": "r²SCAN", "program": "dft", "energy_above_hull_meV_per_atom": 26, "band_gap_eV": 0.0, "magnetic_order": "none"}, "run_times": {"this_property": ["HSE06 single point with band energies (6 atoms, 144 k-points, bands at 1 k-point): 16 s on 16 vCPUs (AMD EPYC)."]}}